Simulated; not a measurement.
{"formula": "Y4PTeS2", "space_group": "P2/m", "property": "Bader charges", "method": {"name": "r²SCAN, with Bader's analysis of the density", "program": "our DFT code", "known_error": "In our tests on over 100 crystals, our DFT code's and VASP's mean charges of an element differed by 0.01 e in the median, and by about 0.3 e at most, in perchlorates, where our DFT code's match a calculation with all the electrons."}, "notes": ["Sites are numbered by element in the order of the structure's list, and are given only where an element's atoms differ by 0.05 e or more.", "A Bader charge is not an oxidation state: in a salt it's usually smaller, and in an alloy it also counts how the atoms share the space.", "Our own script averages the atoms' charges, and gives any maximum of the density on a bond between two like atoms of a non-metal or metalloid to those atoms.", "Electrons between the atoms, as in an electride, count as an atom's unless the density has a maximum there.", "The values leave out spin–orbit coupling."], "values": {"mean_charges_e": {"Y": 1.73, "P": -2.08, "Te": -1.44, "S": -1.71}, "charges_of_unlike_sites_e": {"Y1": 1.69, "Y2": 1.77, "S1": -1.84, "S2": -1.57}, "mean_basin_volumes_Å3": {"Y": 15.8, "P": 31.2, "Te": 37.3, "S": 28.6}}, "structure": {"cell": {"a": 6.961, "b": 4.027, "c": 7.135, "beta": 109.1}, "sites": [["Y", "2m", 0.2724, 0, 0.7845], ["Y", "2n", 0.253, 0.5, 0.2274], ["P", "1a", 0, 0, 0], ["Te", "1f", 0, 0.5, 0.5], ["S", "1e", 0.5, 0.5, 0], ["S", "1g", 0.5, 0, 0.5]], "relaxed_in": "r²SCAN", "starting_structure": "a calculated one from the Alexandria database"}, "ground_state": {"method": "r²SCAN", "program": "our DFT code", "energy_above_hull_meV_per_atom": 60, "magnetic_order": "none"}, "run_times": {"this_property": ["Our DFT code, r²SCAN single point with Bader charges (8 atoms, 432 k-points): 10 s on 16 vCPUs (AMD EPYC)."]}}